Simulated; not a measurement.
{"formula": "MgZn3S4", "space_group": "P-43m", "property": "refractive index and optical absorption", "method": {"name": "r²SCAN by independent particles, moved to HSE06's gap, without excitons, local fields, phonons or spin–orbit coupling", "program": "dft", "known_error": "In our tests on 54 crystals with direct gaps over 1.2 eV, it missed the refractive index measured below the gap by 3% on average, while Abbe numbers were about a quarter too high, and absorption near the edge was often only half the measured."}, "notes": ["The onsets share the error of HSE06's gap. In our tests on 150 semiconductors to which it gave 1 to 4 eV, HSE06 missed the measured gap by 0.3 eV on average, and was up to about 1 eV too narrow in ionic ones.", "The remaining notes are on the crystal's structure and ground state.", "The gap in r²SCAN is typically 20 to 30% too narrow, by our tests."], "structure": {"cell": {"a": 5.458}, "sites": [["Mg", "1a", 0, 0, 0], ["Zn", "3c", 0, 0.5, 0.5], ["S", "4e", 0.2562, 0.2562, 0.2562]], "relaxed_in": "r²SCAN", "starting_structure": "a calculated one from the Materials Project"}, "values": {"refractive_index_at_long_wavelengths": 2.2, "electronic_permittivity": 4.85, "refractive_index_at_589_nm": 2.28, "abbe_number": 21, "onset_of_direct_absorption_at_1_per_μm_eV": 3.6, "onset_above_band_gap_eV": 0.02, "onset_of_direct_absorption_at_10_per_μm_eV": 4.65, "direct_absorption_at_589_nm_per_μm": 0, "efficiency_of_an_ideal_solar_cell_0.5_μm_thick_by_direct_absorption_percent": 0.9}, "ground_state": {"method": "r²SCAN", "program": "dft", "energy_above_hull_meV_per_atom": 19, "magnetic_order": "none"}, "notes_on_the_results": {"notes": ["Every transition is moved up by 0.63 eV, which makes the least direct gap 3.58 eV, as in HSE06. That is also its band gap.", "The transition across r²SCAN's least direct gap, at Γ, is allowed: its Kane energy 2|p|²/m is 11 eV, as a mean over polarisations. That is summed over the 3 transitions within about 0.03 eV of the lowest.", "Up to 11 eV, the mean ε₂, smoothed, has peaks of 13 at 6.9 eV and 9.7 at 8.8 eV."]}, "run_times": {"this_property": ["HSE06 single point with band energies (8 atoms, 54 k-points, bands at 1 k-point): 9 s on 16 vCPUs (AMD EPYC).", "r²SCAN single point with independent-particle optics, 2 runs (8 atoms, 5×5×5 k-mesh): 4 s (1 k-point for the optics, 16 empty bands) and 17 s (32 empty bands) on 4 vCPUs (AMD EPYC).", "Together these used 3.8 vCPU-minutes."]}}